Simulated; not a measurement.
{"formula": "Rb2S", "space_group": "Fm-3m", "property": "relaxed structure and ground state", "method": {"name": "BLYP", "program": "dft", "in_general": "The crystal is relaxed with density functional theory in a plane-wave PAW code, using BLYP, a GGA functional, with spin. DFT starts from a learned potential's guess (PET-MAD or PET-OMat) where that lies near the starting structure, and from the starting structure too where the guess goes far. A few collinear magnetic orders are tried wherever a moment survives, and the relaxation keeps the starting symmetry unless such an order lowers it. All this is at 0 K, for perfectly ordered crystals, without zero-point energy, spin–orbit coupling, a Hubbard U or long-range dispersion forces."}, "structure": {"cell": {"a": 7.981}, "sites": [["Rb", "8c", 0.25, 0.25, 0.25], ["S", "4a", 0, 0, 0]], "relaxed_in": "BLYP", "starting_structure": "a measured one from the Crystallography Open Database", "before_relaxation": {"space_group": "Fm-3m", "cell": {"a": 7.65}, "sites": [["Rb", "8c", 0.25, 0.25, 0.25], ["S", "4a", 0, 0, 0]]}}, "values": {"volume_Å3_per_atom": 42.36, "density_g_per_cm3": 2.65, "formation_energy_eV_per_atom": -1.117, "band_gap_eV": 1.84, "least_direct_gap_eV": 2.12, "magnetic_order": "none"}, "measured": ["Measured at an unlisted temperature: a = 7.650 Å (Wyckoff, Crystal Structures, volume 1, 1963; COD 9009068). The relaxed volume is 13.6% larger."], "notes_on_the_results": {"notes": ["Relaxed Rb₂S: space group Fm-3m, 3 atoms in the primitive cell, 42.36 Å³ per atom, 2.65 g/cm³", "Neighbours: Rb has 4 S at 3.46 Å [RbS₄ tetrahedron]. S has 8 Rb at 3.46 Å [SRb₈ cube]. The shortest Rb–Rb distance is 3.99 Å.", "Formation energy: −1.117 eV per atom, from bcc Rb (space group Im-3m) and orthorhombic S₈ (space group Fddd).", "Magnetism: no moments survive from a start with parallel spins.", "Band gap (BLYP): 1.84 eV, indirect, from X to Γ. The least direct gap is 2.12 eV, at Γ."]}, "run_times": {"this_calculation": ["BLYP single point (3 atoms, 5×5×5 k-mesh, spin-polarised): 3 s on 4 vCPUs (AMD EPYC).", "BLYP relaxation, 2 runs (3 atoms): 3 s (7×7×7 k-mesh, 2 steps) and 4 s (5×5×5 k-mesh, 5 steps) on 4 vCPUs (AMD EPYC).", "BLYP single point with band energies, 2 runs (3 atoms, 4×4×4 k-mesh): 2 s (bands at 6 k-points) and 3 s (bands at 33 k-points) on 4 vCPUs (AMD EPYC).", "Together these used 60 vCPU-seconds."]}}